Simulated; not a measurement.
{"formula": "NiCuBi", "space_group": "P4/nmm", "property": "plasma frequency and Fermi velocity", "method": {"name": "r²SCAN", "program": "The DFT code and BoltzTraP2 26.3.1", "known_error": "In our tests on 28 metals, its plasma frequencies missed the measured ones by 13% in the median and were mostly too high, most of all in the magnets Fe and FeSn, at 1.7 and 2.6 times the measured."}, "notes": ["BoltzTraP2 interpolated the bands from 196 irreducible k-points. The sums over the Fermi surface are at 300 K, without spin–orbit coupling. The plasma frequency is Drude's, unscreened. All electrons are taken to have one mean free path λ, which isn't calculated. Correlations that make electrons heavier are left out."], "structure": {"origin_choice": 2, "cell": {"a": 4.044, "c": 6.129}, "sites": [["Ni", "2a", 0.75, 0.25, 0], ["Cu", "2c", 0.25, 0.25, 0.2401], ["Bi", "2c", 0.25, 0.25, 0.7047]], "relaxed_in": "r²SCAN", "starting_structure": "a calculated one from the Alexandria database"}, "values": {"plasma_frequency_eV": 5.06, "rms_fermi_velocity_1e5_m_per_s": 5.32, "resistivity_times_mean_free_path_1e-16_ohm_m2": 10.8, "lowest_plasma_frequency_eV": 5.0, "highest_plasma_frequency_eV": 5.2, "resistivity_times_mean_free_path_along_best_axis_1e-16_ohm_m2": 10.5, "resistivity_times_mean_free_path_along_worst_axis_1e-16_ohm_m2": 11.3}, "ground_state": {"method": "r²SCAN", "program": "dft", "energy_above_hull_meV_per_atom": 100, "magnetic_order": "none"}, "notes_on_the_results": {"notes": ["The plasma frequency is 5.00 eV in the ab plane and 5.20 along c, with a root mean square of 5.06. On their own k-mesh, these sums have 0.58 states per eV and atom at the Fermi level.", "The resistivity times λ is 10.5 × 10⁻¹⁶ Ω m² in the ab plane and 11.3 along c, with a harmonic mean of 10.8."]}, "run_times": {"this_property": ["r²SCAN single point with band energies, 3 runs (6 atoms, 490 k-points): from 17 s (bands at 84 k-points) to 26 s (bands at 320 k-points) on 4 vCPUs (Intel Xeon), summing to 62 s.", "BoltzTraP2, band interpolation and Boltzmann transport, 2 runs (6 atoms, 4 bands): 6 s (84 irreducible k-points) and 6 s (196 irreducible k-points) on 4 vCPUs (Intel Xeon).", "Together these used 4.9 vCPU-minutes."]}}